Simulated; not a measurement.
{"case": "Pt in place of Ti at the interface of TiN(111) on 4H-SiC(0001)", "method": "The results below are calculated by density functional theory, and not measured. Each follows the name of its functional. The learned potential PET-MAD relaxed 18 starting structures. From its lowest, r²SCAN in our DFT code (PAW, 500 eV, Gaussian smearing of 0.1 eV) relaxed 5 to 0.02 eV/Å on a shifted 4×4 k-mesh, and gave the listed sites' values on 8×8. The slab has a dipole correction. Its two ends are held, at the distance that PET-MAD's relaxation or else the clean cell gave, unless r²SCAN's stress across it was over 0.3 GPa and so reset that. HSE06, also in our DFT code, ran on the whole cell at r²SCAN's structures. Its value is its difference from r²SCAN on 5×5, added to r²SCAN's. Taking that on 4×4 instead moves the energies and shifts that are given by up to 0.01 eV. For 2 of HSE06's sites our DFT code warned that a state with a gap or unpaired electrons might lie lower, which wasn't pursued. Band edges are the bulk crystal's in the same functional, placed in the cell by the potential at its atoms. For the lower density, only each region's lowest site, and any undistorted rival of a distorted one, were relaxed again by r²SCAN in a wider cell, with spin where they had it and values on 3×3. The meshes leave a change of under about 0.03 eV between the densities unresolved. A site has spin only where a moment is given. Nothing has spin–orbit coupling.", "check_against_measurements": "Too few measurements were found to check this method on compounds: r²SCAN missed 5 measured shifts of the barrier, all but one by hydrogen at an unknown density, by 0.06 eV (root mean square), against 0.14 eV for guessing no change. At contacts on Si and Ge the same method failed its checks of both segregation energies and shifts. No measurement tested a segregation or partition energy at a contact on a compound, which site is lowest, the barriers themselves, or any value in HSE06 or at the lower density.", "numerical_checks": "In 24 cases at contacts, r²SCAN single points in VASP came within 0.08 eV of our DFT code's for one segregation energy each and any shift, and a finer k-mesh moved those by up to 0.04 eV. A longer search found no lower site for that energy but for a form of Se in Si that only a dense sheet can take. A slab thinner by a fifth moved four dopants' energies at one contact by up to 0.07 eV from the semiconductor's interior and 0.13 eV from the metal's.", "limits": "This is one ordered interface at 0 K, with one dopant atom in each cell. It has no steps, dislocations, vacancies, clusters or second phases, which can dominate a real sample, and nothing tests whether so much of the dopant would dissolve.", "interface": "Calculated figures here are r²SCAN's, unless another method is named. TiN (rock salt, space group Fm-3m, with a = 4.23 Å before straining) is laid with its (111) face on 4H-SiC(0001), and its [−1 0 1] direction along the semiconductor's [1 1 −2 0]. The semiconductor has r²SCAN's own lattice, and the contact is strained to fit it, by +2.8% both along that direction and across it. That leaves it under a mean tension of 10.3 GPa, which a relaxed film lacks. That stress lowers a dopant's energy inside the contact by about 0.32 eV for each 5 Å³ that it adds, and does the opposite for one that shrinks the crystal. This orientation was picked because it fits a small cell, and needn't be the one in which a real film grows. The 4H-SiC ends in a plane of 4 Si. The next plane has 4 N, and the one over it 4 Ti. The bonds from the semiconductor to the contact, up to 1.2 times the sum of the covalent radii, are 4 Si–N of 1.74 Å. The slab has 23 Å of the semiconductor under 17 Å of the contact. The contact's far face is held on the strained crystal's sites, and is bare. Hydrogen closes every bond of the semiconductor's far face. A thick or doped crystal would screen the semiconductor's polarisation, but this slab doesn't, so an electron's energy falls by 0.025 eV for each Å of depth. The learned potential PET-MAD searched over where the contact begins and how the two lie, and r²SCAN relaxed 4 of its lowest structures. The lowest of those was taken, with chemical potentials in the middle of their range. Short anneals with that potential then found no lower arrangement of the same atoms. The search may have missed a lower structure, and kept only abrupt ones, so any mixing or further reaction of the two crystals is left out. The structure wasn't compared with a measured one.", "definitions": "The segregation energy is that of the cell with Pt on the lowest site found at the interface, less that with it on the lowest found in one side's interior, both in place of Ti. It is negative where the dopant prefers the interface, which reaches from about 2.4 Å under the boundary to 3.8 Å over it. The boundary is the height at which 4H-SiC, below, meets TiN. The energies in sites count from that lowest site at the interface. Every cell is neutral and has one dopant, so in an interior too the dopants form a sheet. Its carriers can pass to the other side, 1 to 2 nm away, so that reference isn't a bulk crystal's at a set Fermi level. The shift is the doped cell's barrier for electrons less the clean cell's, from the electrostatic potential at the deep atoms of each side, so that it includes any band bending in the first 1 to 2 nm. The barrier for holes changes by as much the other way. A barrier lies between the Fermi level and a band edge of bulk 4H-SiC, and is negative where the Fermi level is in that band. It wasn't tried in place of C, Si or N or as an interstitial, where it may lie lower.", "warnings": ["In r²SCAN the fit leaves TiN under a mean tension of 10.3 GPa, which can move a misfitting dopant's energy there by tenths of an eV from a relaxed film's.", "Some of these results are doubtful; see the notes after them."], "dopant_density_in_1e14_per_cm2": 3.05, "segregation_energy_eV": {"from the interior of TiN": {"r2SCAN": -0.1, "HSE06": 0.17}}, "electron_barrier_shift_eV": {"r2SCAN": -0.44, "HSE06": -0.51}, "lowest_site_at_the_interface": {"relaxed_in": "r2SCAN", "place": "the second atomic layer of TiN", "sort": "in place of Ti", "height_over_the_boundary_A": 1.8, "neighbours": "6 N at 2.07 to 2.27 Å", "replaces_atom": 70}, "barriers_eV": {"r2SCAN": {"clean": {"for electrons": 1.69, "for holes": 0.91}, "doped": {"for electrons": 1.25, "for holes": 1.35}}, "HSE06": {"clean": {"for electrons": 1.76, "for holes": 1.37}, "doped": {"for electrons": 1.25, "for holes": 1.88}}}, "at_a_lower_density_in_r2SCAN": {"dopant_density_in_1e14_per_cm2": 0.76, "segregation_energy_eV": {"from the interior of TiN": -0.33}, "electron_barrier_shift_eV": -0.09, "neighbours_at_the_interface": "6 N at 2.07 to 2.23 Å"}, "sites": [{"relaxed_in": "r2SCAN", "place": "the second atomic layer of TiN", "sort": "in place of Ti", "height_over_the_boundary_A": 1.8, "neighbours": "6 N at 2.07 to 2.27 Å", "replaces_atom": 70, "counts_as_the_interface": true, "energy_eV": {"r2SCAN": 0.0, "HSE06": 0.0}, "electron_barrier_shift_eV": {"r2SCAN": -0.44, "HSE06": -0.51}}, {"relaxed_in": "r2SCAN", "place": "the interior of TiN", "sort": "in place of Ti", "height_over_the_boundary_A": 9.1, "neighbours": "4 N at 2.13 to 2.15 Å", "replaces_atom": 107, "counts_as_the_interface": false, "energy_eV": {"r2SCAN": 0.81}}, {"relaxed_in": "r2SCAN", "place": "the interior of TiN", "sort": "in place of Ti", "height_over_the_boundary_A": 9.1, "neighbours": "2 N at 1.97 to 1.99 Å", "replaces_atom": 107, "moved_off_that_site_A": 0.8, "counts_as_the_interface": false, "energy_eV": {"r2SCAN": 0.1, "HSE06": -0.17}}], "change_in_an_electrons_potential_energy": {"about": "In r²SCAN, with the dopant on that lowest site: the median over the other atoms in slices of 4 Å, against the deep atoms of 4H-SiC.", "height_over_the_boundary_A": [-24, -22, -18, -15, -10, -5, -2, 2, 6, 10, 14, 17], "eV": [0.0, 0.0, 0.0, 0.0, 0.0, 0.0, 0.03, 0.36, 0.47, 0.43, 0.44, 0.44]}, "structures": {"about": "Cartesian positions in Å, both relaxed in r²SCAN. The doped one has the lowest site at the interface, and began from PET-MAD's relaxed structure. Atoms count from 1.", "cell": [[6.1552, 0.0, 0.0], [-3.0776, 5.3306, 0.0], [0.0, 0.0, 55.9208]], "boundary_z": 31.73, "held_atoms": [1, 2, 9, 10, 17, 18, 25, 26, 33, 34, 35, 36, 122, 123, 129, 130, 136, 137, 143, 144], "clean": ["C 6.137 0.005 7.600", "Si 1.521 4.447 8.190", "C 1.520 4.447 10.075", "Si -0.019 3.559 10.710", "C -0.019 3.559 12.601", "Si 1.519 4.447 13.229", "C 1.519 4.448 15.113", "Si 6.135 0.005 15.748", "C 4.598 2.671 7.600", "Si 3.059 1.782 8.190", "C 3.059 1.782 10.075", "Si 1.520 0.894 10.710", "C 1.520 0.894 12.601", "Si 3.058 1.782 13.229", "C 3.058 1.782 15.113", "Si 4.596 2.671 15.748", "C 3.059 0.005 7.600", "Si -1.557 4.447 8.190", "C -1.557 4.447 10.075", "Si 3.059 3.559 10.710", "C 3.058 3.559 12.601", "Si -1.558 4.447 13.229", "C -1.559 4.448 15.113", "Si 3.058 0.005 15.748", "C 1.521 2.671 7.600", "Si -0.018 1.782 8.190", "C -0.019 1.782 10.075", "Si 4.598 0.894 10.710", "C 4.597 0.894 12.601", "Si -0.019 1.782 13.229", "C -0.020 1.782 15.113", "Si 1.519 2.671 15.748", "H 6.137 0.005 6.500", "H 4.598 2.671 6.500", "H 3.059 0.005 6.500", "H 1.521 2.671 6.500", "C 6.135 0.006 17.639", "Si 1.518 4.448 18.267", "C 1.518 4.448 20.151", "Si -0.021 3.559 20.786", "C 4.596 2.671 17.639", "Si 3.057 1.782 18.267", "C 3.057 1.782 20.151", "Si 1.518 0.894 20.786", "C 3.057 0.006 17.639", "Si -1.559 4.448 18.267", "C -1.560 4.448 20.151", "Si 3.056 3.559 20.786", "C 1.518 2.671 17.639", "Si -0.021 1.782 18.267", "C -0.021 1.782 20.151", "Si 4.595 0.894 20.786", "C -0.022 3.559 22.677", "Si 1.517 4.448 23.305", "C 1.517 4.448 25.190", "Si 6.133 0.006 25.824", "C 6.132 0.006 27.715", "Si 1.516 4.448 28.343", "C 1.515 4.448 30.231", "Si -0.024 3.560 30.852", "C 4.595 0.894 22.677", "Si -0.022 1.782 23.305", "C -0.022 1.782 25.190", "Si 1.516 2.671 25.824", "C 1.516 2.671 27.715", "Si -0.023 1.782 28.343", "C -0.024 1.783 30.231", "Si 4.592 0.894 30.852", "N 1.515 0.894 32.596", "Ti 4.602 2.665 33.659", "N -0.021 1.781 34.875", "Ti 3.051 3.561 36.077", "N 4.598 2.668 37.286", "N 3.054 3.559 32.596", "Ti 3.063 0.000 33.658", "N 1.518 4.446 34.875", "Ti 1.512 0.896 36.078", "N 3.059 0.002 37.286", "C 3.056 3.559 22.677", "Si -1.561 4.448 23.305", "C -1.561 4.448 25.190", "Si 3.055 0.006 25.824", "C 3.055 0.006 27.715", "Si -1.562 4.448 28.343", "C -1.563 4.448 30.231", "Si 3.054 3.560 30.852", "C 1.517 0.894 22.677", "Si 3.056 1.782 23.305", "C 3.055 1.782 25.190", "Si 4.594 2.671 25.824", "C 4.593 2.671 27.715", "Si 3.055 1.782 28.343", "C 3.054 1.783 30.231", "Si 1.515 0.894 30.852", "N 4.593 0.894 32.596", "Ti 1.524 2.666 33.659", "N 3.057 1.781 34.875", "Ti -0.027 3.561 36.078", "N 1.520 2.668 37.286", "N -0.023 3.559 32.596", "Ti 6.141 0.000 33.659", "N -1.560 4.446 34.875", "Ti 4.589 0.895 36.077", "N 6.136 0.002 37.286", "Ti 3.063 1.777 38.473", "N 4.599 0.890 39.678", "Ti 1.517 2.669 40.882", "Ti 1.524 4.442 38.473", "N 3.060 3.555 39.678", "Ti 3.056 0.003 40.882", "Ti -0.015 1.777 38.473", "N 1.521 0.890 39.678", "Ti 4.595 2.669 40.882", "Ti -1.554 4.442 38.473", "N -0.017 3.555 39.678", "Ti 6.134 0.003 40.882", "N 3.059 1.778 42.073", "Ti -0.010 3.550 43.275", "N 1.521 2.666 44.483", "Ti -1.568 4.449 45.692", "N -0.014 3.552 46.840", "Ti 3.063 5.329 48.221", "N -1.553 4.441 49.421", "N 1.521 4.444 42.073", "Ti 1.529 0.885 43.275", "N 3.060 0.001 44.483", "Ti -0.029 1.784 45.692", "N 1.525 0.887 46.840", "Ti 4.602 2.664 48.221", "N -0.014 1.775 49.421", "N -0.018 1.778 42.073", "Ti 3.068 3.550 43.275", "N 4.599 2.666 44.483", "Ti 1.510 4.449 45.692", "N 3.064 3.552 46.840", "Ti -0.015 5.329 48.221", "N 1.524 4.441 49.421", "N -1.557 4.444 42.073", "Ti 4.607 0.885 43.275", "N 6.138 0.001 44.483", "Ti 3.049 1.784 45.692", "N 4.603 0.887 46.840", "Ti 1.524 2.664 48.221", "N 3.063 1.775 49.421"], "doped": ["C 6.137 0.005 7.570", "Si 1.521 4.447 8.160", "C 1.521 4.447 10.044", "Si -0.018 3.559 10.679", "C -0.018 3.558 12.570", "Si 1.520 4.447 13.197", "C 1.520 4.447 15.082", "Si 6.137 0.004 15.716", "C 4.598 2.671 7.570", "Si 3.059 1.782 8.160", "C 3.059 1.782 10.044", "Si 1.521 0.893 10.679", "C 1.520 0.893 12.570", "Si 3.059 1.781 13.197", "C 3.059 1.781 15.082", "Si 4.598 2.670 15.716", "C 3.059 0.005 7.570", "Si -1.557 4.447 8.160", "C -1.557 4.447 10.044", "Si 3.059 3.559 10.679", "C 3.059 3.558 12.570", "Si -1.557 4.447 13.197", "C -1.557 4.447 15.082", "Si 3.059 0.004 15.716", "C 1.521 2.671 7.570", "Si -0.018 1.782 8.160", "C -0.018 1.782 10.044", "Si 4.598 0.893 10.679", "C 4.598 0.893 12.570", "Si -0.018 1.781 13.197", "C -0.019 1.781 15.082", "Si 1.520 2.670 15.716", "H 6.137 0.005 6.470", "H 4.598 2.671 6.470", "H 3.059 0.005 6.470", "H 1.521 2.671 6.470", "C 6.136 0.004 17.607", "Si 1.520 4.446 18.235", "C 1.520 4.446 20.119", "Si -0.019 3.558 20.754", "C 4.598 2.670 17.607", "Si 3.059 1.781 18.235", "C 3.059 1.781 20.119", "Si 1.520 0.892 20.754", "C 3.059 0.004 17.607", "Si -1.558 4.446 18.235", "C -1.558 4.446 20.119", "Si 3.059 3.558 20.754", "C 1.520 2.670 17.607", "Si -0.019 1.781 18.235", "C -0.019 1.781 20.119", "Si 4.597 0.892 20.754", "C -0.019 3.557 22.645", "Si 1.519 4.446 23.272", "C 1.519 4.446 25.157", "Si 6.136 0.004 25.791", "C 6.135 0.003 27.682", "Si 1.519 4.445 28.305", "C 1.518 4.445 30.196", "Si -0.022 3.555 30.806", "C 4.597 0.892 22.645", "Si -0.019 1.781 23.272", "C -0.020 1.780 25.157", "Si 1.519 2.669 25.791", "C 1.519 2.668 27.682", "Si -0.019 1.779 28.312", "C -0.018 1.779 30.199", "Si 4.596 0.894 30.806", "N 1.517 0.892 32.589", "Pt 4.595 2.668 33.510", "N -0.001 1.767 34.891", "Ti 3.034 3.568 36.069", "N 4.599 2.665 37.291", "N 3.005 3.586 32.547", "Ti 3.069 -0.004 33.679", "N 1.519 4.444 34.866", "Ti 1.517 0.890 36.162", "N 3.057 0.001 37.281", "C 3.058 3.557 22.645", "Si -1.558 4.446 23.272", "C -1.558 4.445 25.157", "Si 3.058 0.004 25.791", "C 3.057 0.003 27.682", "Si -1.559 4.447 28.312", "C -1.559 4.448 30.199", "Si 3.059 3.556 30.804", "C 1.520 0.892 22.645", "Si 3.058 1.781 23.272", "C 3.058 1.780 25.157", "Si 4.597 2.669 25.793", "C 4.596 2.669 27.684", "Si 3.056 1.779 28.312", "C 3.055 1.778 30.199", "Si 1.518 0.892 30.854", "N 4.598 0.832 32.548", "Ti 1.522 2.671 33.672", "N 3.040 1.766 34.898", "Ti -0.006 3.571 36.078", "N 1.520 2.662 37.282", "N 0.032 3.584 32.548", "Ti 6.134 -0.004 33.672", "N -1.557 4.465 34.898", "Ti 4.589 0.869 36.078", "N 6.140 0.001 37.282", "Ti 3.059 1.774 38.474", "N 4.600 0.888 39.682", "Ti 1.523 2.665 40.887", "Ti 1.523 4.440 38.465", "N 3.061 3.552 39.682", "Ti 3.054 0.002 40.888", "Ti -0.009 1.771 38.475", "N 1.520 0.888 39.687", "Ti 4.600 2.663 40.886", "Ti -1.555 4.442 38.474", "N -0.017 3.551 39.682", "Ti 6.138 -0.003 40.888", "N 3.061 1.776 42.074", "Ti -0.013 3.555 43.276", "N 1.522 2.664 44.487", "Ti -1.557 4.444 45.693", "N -0.014 3.552 46.841", "Ti 3.063 5.329 48.221", "N -1.553 4.441 49.421", "N 1.522 4.441 42.071", "Ti 1.523 0.887 43.273", "N 3.060 -0.001 44.484", "Ti -0.021 1.778 45.685", "N 1.525 0.885 46.840", "Ti 4.602 2.664 48.221", "N -0.014 1.775 49.421", "N -0.017 1.776 42.075", "Ti 3.065 3.550 43.278", "N 4.601 2.663 44.486", "Ti 1.520 4.441 45.701", "N 3.063 3.551 46.839", "Ti -0.015 5.329 48.221", "N 1.524 4.441 49.421", "N -1.556 4.440 42.074", "Ti 4.599 0.882 43.276", "N 6.138 -0.001 44.487", "Ti 3.057 1.775 45.693", "N 4.601 0.885 46.841", "Ti 1.524 2.664 48.221", "N 3.063 1.775 49.421"]}, "notes_on_the_results": {"warnings": ["Inside TiN, the lowest site is a distorted one only at the higher density, and the lower density's values take an undistorted one.", "The clean cell has a built-in field, so its band edges are followed to the boundary, and in r²SCAN its barriers change by 0.02 eV for each Å by which that is placed differently.", "In r²SCAN the segregation energy from TiN changes by −0.23 eV at the lower density, so the main value isn't a lone dopant's."]}, "run_times": ["r²SCAN relaxation in our DFT code, 7 runs (144 atoms): 168 to 497 s each on 16 vCPUs (AMD EPYC).", "search of the dopant's sites with the learned potential PET-MAD (144 atoms): 208 s on 16 vCPUs (AMD EPYC).", "r²SCAN single point in our DFT code, 10 runs (144 atoms): 78 to 454 s each on 16 vCPUs (AMD EPYC).", "HSE06 single point in our DFT code, 6 runs (144 atoms): 294 to 558 s each on 32 vCPUs (AMD EPYC).", "r²SCAN relaxation in our DFT code, 4 runs (576 atoms): 274 to 2,146 s each on 32 vCPUs (AMD EPYC).", "r²SCAN single point in our DFT code, 4 runs (576 atoms): 286 to 1,175 s each on 32 vCPUs (AMD EPYC).", "r²SCAN band edges of a bulk crystal in our DFT code, 2 runs (8 atoms): 7 s each on 16 vCPUs (AMD EPYC).", "HSE06 band edges of a bulk crystal in our DFT code (8 atoms): 13 s on 16 vCPUs (AMD EPYC)."]}